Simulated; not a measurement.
{"formula": "GaAsO4", "space_group": "P3_121", "property": "relaxed structure and ground state", "method": {"name": "r²SCANh", "program": "dft", "in_general": "The crystal is relaxed with density functional theory in a plane-wave PAW code, using r²SCANh, a hybrid of r²SCAN with a tenth of exact exchange, with spin. DFT starts from a learned potential's guess (PET-MAD or PET-OMat) where that lies near the starting structure, and from the starting structure too where the guess goes far. A few collinear magnetic orders are tried wherever a moment survives, and the relaxation keeps the starting symmetry unless such an order lowers it. All this is at 0 K, for perfectly ordered crystals, without zero-point energy, spin–orbit coupling, a Hubbard U or long-range dispersion forces. Here r²SCAN relaxes each crystal first and searches its magnetic orders. r²SCANh then relaxes it again on a coarser k-mesh, and its energy is corrected to the usual mesh by the change that r²SCAN shows between the two. That leaves an error of about 2 meV per atom in an insulator, and up to 20 in a metal. Where both functionals give a crystal no moments and a gap of over 0.15 eV, and r²SCAN shows that the coarser mesh displaces its structure, that is corrected in the same way."}, "structure": {"cell": {"a": 5.002, "c": 11.403}, "sites": [["Ga", "3a", 0.4511, 0, "1/3"], ["As", "3b", 0.4495, 0, "5/6"], ["O", "6c", 0.0826, 0.6833, 0.283], ["O", "6c", 0.1043, 0.7057, 0.7944]], "relaxed_in": "r²SCANh", "starting_structure": "a measured one from the Crystallography Open Database", "before_relaxation": {"space_group": "P3_121", "cell": {"a": 4.993, "c": 11.366}, "sites": [["Ga", "3a", 0.4504, 0, "1/3"], ["As", "3b", 0.4499, 0, "5/6"], ["O", "6c", 0.091, 0.6915, 0.2859], ["O", "6c", 0.0955, 0.6965, 0.7912]]}}, "values": {"volume_Å3_per_atom": 13.73, "density_g_per_cm3": 4.21, "formation_energy_eV_per_atom": -1.67, "band_gap_eV": 5.19, "least_direct_gap_eV": 5.27, "magnetic_order": "none"}, "measured": ["Measured at 293 K: a = 4.993 Å and c = 11.366 Å (Revue de Chimie Minerale 20, 338, 1983; COD 1518033). The relaxed volume is 0.7% larger. In the measured cell, the relaxed fractional coordinates put every atom within 0.06 Å of its measured place."], "notes_on_the_results": {"notes": ["Relaxed GaAsO₄: space group P3_121, 18 atoms in the primitive cell, 13.73 Å³ per atom, 4.21 g/cm³", "Neighbours: Ga has 4 O (2 at 1.82 and 2 at 1.83 Å) [GaO₄ tetrahedron, angles 105 to 113°]. As has 4 O (2 at 1.67 and 2 at 1.68 Å) [AsO₄ tetrahedron]. O1 has 1 As at 1.68 Å and 1 Ga at 1.82 Å (As–O–Ga 130°). O2 has 1 As at 1.67 Å and 1 Ga at 1.83 Å (As–O–Ga 129°).", "Formation energy: −1.670 eV per atom, from α-Ga (space group Cmce), grey As (space group R-3m) and O₂ molecules.", "Magnetism: no moments.", "r²SCAN had relaxed the crystal to 13.75 Å³ per atom.", "Band gap (r²SCANh): 5.19 eV, indirect, from M to Γ. The least direct gap is 5.27 eV, at Γ. On this structure r²SCAN's gap is 4.23 eV, and its least direct gap is 4.30 eV."]}, "run_times": {"this_calculation": ["r²SCAN single point, 4 runs (18 atoms): from 6 s (36 k-points) to 46 s (243 k-points) on 4 vCPUs, summing to 92 s.", "r²SCAN relaxation (18 atoms, 50 k-points, 5 steps): 36 s on 4 vCPUs (AMD EPYC 7R13).", "r²SCANh relaxation (18 atoms, 36 k-points, 4 steps): 43 s on 16 vCPUs (Intel Xeon).", "r²SCAN single point with band energies (18 atoms, 50 k-points, bands at 52 k-points): 6 s on 16 vCPUs (AMD EPYC).", "r²SCAN single point with band energies (18 atoms, 50 k-points, bands at 23 k-points): 16 s on 4 vCPUs (AMD EPYC).", "r²SCANh single point (18 atoms, 36 k-points): 14 s on 16 vCPUs (AMD EPYC).", "Together these used 26 vCPU-minutes."]}}